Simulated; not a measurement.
{"fragment": "SiH4", "formula": "SiH4", "covered_by": "acac*, 4 in the cell, or 2.3 a nm²", "abbreviations": {"acac": "acetylacetonate, C5H7O2"}, "face": "Mo(110)", "about": "Part of a network of reactions for the thermal atomic layer deposition of Mo on itself. The slab was cut from the crystal at rev-vdW-DF2's lattice (a = 3.149 Å), and is 6.7 Å thick, with its lowest 50% of atoms held. In rev-vdW-DF2's tests of this slab with Cl, CO and an adatom, a finer k-mesh than the energies' moved an energy of adsorption by up to 0.03 eV (1.5%), a wider cell (where the site was the same) by 0.02 eV (0.8%), and more held layers by 0.02 eV (0.9%), where the percentages are of those energies' mean size. ", "method": "Plane-wave PAW DFT in our DFT code. rev-vdW-DF2 made the structures and vibrations, from starts that learned potentials proposed, and r²SCAN+rVV10, optB88-vdW and RPBE are single points on those structures. optB88-vdW is close kin to rev-vdW-DF2, so their agreement shows little. RPBE has no dispersion, so it binds large fragments too weakly, to the slab and to each other. A star marks what is adsorbed. Energies are electronic, with no zero-point energy unless they say so. PET-MAD ran with D3 dispersion. The slab is Mo100, with its lowest 50 atoms held, in a cell of 1.75 nm² by 27.5 Å, with a dipole correction. Its k-mesh is 2×2 shifted for structures and 3×3 for energies, which are extrapolated from a Gaussian smearing of 0.2 eV. Each energy had a search for lower electronic states. rev-vdW-DF2's also tested for a magnet, and the other methods have spin only where it found one. In a bond or a structure the slab's atoms are marked (s) and the layer's (l), and z is from the slab's highest atom under the layer alone. Atoms count as bonded within 1.22 times the sum of their covalent radii plus 0.1 Å, and hollows of different stacking aren't told apart. Wavenumbers are with the slab held still, so by the reduced mass the stretch of a bond to one of its atoms is too low, by up to about half where that atom is much the lighter. The layer is held still too, so the stretch of a heavy atom's bond to one of its light atoms can be several times too low. The layer's copies are spectators, and whatever the equation names is added to them. Every structure has that same count, which stay whole on the slab but are arranged anew, and its energy is taken against the layer alone, as its own search arranged it, which needn't be the lowest way. What is added can squeeze the spectators into the rest of a small cell, which can cost more than on a wide face at this coverage. Only a metal atom that is added, bare or in a complex, may bond to spectators, and not if one of its ligands is their like. Any other bond to one counts as another species, and so as another step. Whether such a layer would form, or last at a process's temperature, isn't tested here.", "the_layer_alone_in_rev-vdW-DF2": {"copies_by_their_bonds": {"C to 1 Mo (×2); C to 2 Mo; O to 2 Mo (×2)": 3, "C to 2 Mo (×3); O to 2 Mo; O to 3 Mo": 1}}, "known_errors": ["Against 9 binding energies of H, O and small molecules on Ru, Rh and Ir, derived from measurements, the mean absolute error was 0.33 eV (29% of the mean size) in rev-vdW-DF2, 0.49 (43%) in r²SCAN+rVV10, 0.33 (29%) in optB88-vdW and 0.29 (25%) in RPBE. In rev-vdW-DF2, all of them were too strong. RPBE's error is mostly that of NH₃ and two alkanes, which it binds too weakly or not at all. In rev-vdW-DF2, 7 differences between them of over 0.2 eV (0.61 on average) were 25% off, and 100% had the right sign. So rev-vdW-DF2 missed our pass mark (0.2 eV and 25%, with differences under 50% off and 85% right in sign). Trends between faces are barely tested. No measured case had a halogen, a precursor or a large ligand, or was on Mo or a compound.", "That check is of clean faces. Among spectators only two values were checked, water's binding among O on Ru and CO's barrier to burning among O on Rh (with 0.44 of a layer, against the measured 0.5), and the mean absolute error was 0.18 eV (20% of the mean size) in rev-vdW-DF2, 0.33 (37%) in r²SCAN+rVV10, 0.18 (21%) in optB88-vdW and 0.27 (30%) in RPBE. These are too few for a pass.", "A lower arrangement may exist. A fragment that is no step's reactant has seldom had such a start.", "Of 161 random states and tops on covered faces, a search twice as long from another seed found one lower by over 0.1 eV for 29 (18%), by 1.12 eV at most, and only a higher one for 25. It found one for 1 of the 2 that had none.", "In 14 random cases with no spin in the narrower cells, VASP's r²SCAN+rVV10 gave the saddles' heights over their two ends within 0.008 eV of this program's on average (1.0% of their mean size), and 0.04 eV at worst."], "search": "The learned potential PET-MAD relaxed 56 starts, and then 32 changes to the lowest. The starts brought the free molecule down onto the layer or into a hole in it, or took its poses from the clean face, so a lower form may lie behind a barrier. Some were set aside, as it broke up (30 starts); it bonded to a spectator (1 start). Another learned potential relaxed the lowest again. DFT relaxed 5 of the proposed structures.", "reaction": "SiH4(g) → SiH4*", "its_energy_eV": {"covered": {"rev-vdW-DF2": -2.26, "r²SCAN+rVV10": -2.66, "optB88-vdW": -1.97, "RPBE": -1.27, "range": "1.39 eV, 68% of their mean size (0.69 eV without RPBE)", "signs": "agree"}, "clean": {"rev-vdW-DF2": -2.45, "r²SCAN+rVV10": -2.78, "optB88-vdW": -2.26, "RPBE": -1.83}}, "rise_from_the_clean_face_eV": {"rev-vdW-DF2": 0.19, "r²SCAN+rVV10": 0.12, "optB88-vdW": 0.3, "RPBE": 0.56, "range": "0.44 eV, 150% of their mean size (0.18 eV without RPBE)", "signs": "agree"}, "entrance": "PET-MAD pressed the molecule through the layer onto the slab and lifted it off in several ways, and DFT relaxed only the highest point of the lowest one or two, with the height of its centre held and springs that keep its bonds from stretching far, which can raise it. A point whose layer then moved by over 0.8 Å is passed over, so the easiest way in may be lower. It lay 6.0 Å from the slab, and at -0.11 eV against the free molecule in rev-vdW-DF2. So no clear barrier over the gas was seen, but the potential may hide one further in. The layer moved by up to 0.4 Å in that relaxation, so a point further in may lie higher.", "in_rev-vdW-DF2": {"bonded": "Si to 3 Mo; H to 1 Mo (×3)", "bonded_on_the_clean_face": "Si to 3 Mo; H to 1 Mo (×3)", "bonds_to_the_slab_Å": {"Si1–Mo(s)": [2.48, 2.51, 2.62], "H2–Mo(s)": [1.88], "H3–Mo(s)": [1.83], "H5–Mo(s)": [1.8]}, "own_bonds_Å": {"Si1–H2": 1.71, "Si1–H3": 1.71, "Si1–H4": 1.5, "Si1–H5": 1.81}, "bader_charge_e": -0.71, "bader_charges_e": {"Si1": 1.45, "H2": -0.54, "H3": -0.53, "H4": -0.64, "H5": -0.45}, "work_function_eV": {"the_layer_alone": 3.74, "with_it": 3.69}, "wavenumbers_cm-1": "172 193 294 346 411 566 591 641 821 1048 1131 1382 1544 1608 2094", "to_the_nearest_spectators_Å": ["H5–H(l) 2.92", "Si1–H(l) 3.11", "Si1–H(l) 3.17"], "structure_Å": "Si1 0.00 0.00 1.74; H2 -1.33 1.07 1.78; H3 1.32 1.08 1.70; H4 0.10 -0.15 3.23; H5 -0.98 -1.52 1.63; Mo(s) -0.52 -1.57 -0.11; Mo(s) -1.49 1.12 -0.09; Mo(s) 1.33 1.01 -0.14; H(l) 0.62 -3.62 2.88; H(l) -2.92 -0.45 2.73; H(l) 0.18 2.88 3.05"}, "notes": ["Some of the clean face's values are from a cell of another width."], "doubts": ["Some of these results are doubtful; see the notes after them."], "notes_on_the_results": {"doubts": ["In rev-vdW-DF2 3 of 5 starts of SiH4* didn't stay as they were. The lowest of those became SiH3* + H*, 0.24 eV below the given state, which may be short-lived.", "On PET-MAD 31 of 56 starts of SiH4* broke up, so it may split where it reaches the slab, as most of those starts put it in a ready hole in the layer. Its state is only the lowest that stayed whole.", "In rev-vdW-DF2 1 of 2 starts of SiH4* on the clean face didn't stay as they were. The lowest of those became SiH3* + H*, 0.32 eV below the given state, which may be short-lived.", "On PET-MAD 29 of 32 starts of SiH4* on the clean face broke up, so it may split as it lands. Its state is only the lowest that stayed whole."]}, "run_times": ["a search for a fragment's layers with the learned potential PET-MAD (212 atoms): 4,289 s on 16 vCPUs (AMD EPYC).", "anneals by molecular dynamics, and relaxations with a learned potential, and not DFT (156 atoms): 136 s on one shared H100.", "relaxations with a learned potential, and not DFT, 2 runs (156 to 161 atoms): 2 to 3 s each on one shared H100.", "rev-vdW-DF2 relaxation of a slab in our DFT code, 9 runs (156 to 161 atoms): 498 to 2,892 s each on 16 vCPUs (AMD EPYC, Intel Xeon).", "a run of our DFT code that needed more memory, 3 runs (156 to 161 atoms): 296 to 306 s each on 16 vCPUs (AMD EPYC, Intel Xeon).", "rev-vdW-DF2 single point on a slab in our DFT code, with a search for lower electronic states, 3 runs (156 to 161 atoms): 319 to 490 s each on 32 vCPUs (AMD EPYC).", "a search for a fragment's poses with the learned potential PET-MAD (105 atoms): 408 s on 16 vCPUs (Intel Xeon).", "a search for a fragment's poses among spectators with the learned potential PET-MAD (161 atoms): 1,327 s on 16 vCPUs (AMD EPYC).", "r²SCAN+rVV10 single point on a slab in our DFT code, with a search for lower electronic states, 3 runs (156 to 161 atoms): 474 to 1,350 s each on 16 vCPUs (AMD EPYC, Intel Xeon).", "optB88-vdW single point on a slab in our DFT code, with a search for lower electronic states, 3 runs (156 to 161 atoms): 144 to 351 s each on 16 vCPUs (AMD EPYC, Intel Xeon).", "RPBE single point on a slab in our DFT code, with a search for lower electronic states, 3 runs (156 to 161 atoms): 101 to 172 s each on 16 vCPUs (AMD EPYC, Intel Xeon).", "rev-vdW-DF2 single point on a slab in our DFT code, with a search for lower electronic states (156 atoms): 88 s on 16 vCPUs (AMD EPYC).", "rev-vdW-DF2 force constants of an adsorbate by finite differences in our DFT code (161 atoms): 2,374 s on 16 vCPUs (Intel Xeon).", "rev-vdW-DF2 relaxation with a molecule's height held in our DFT code, with the learned potential PET-MAD choosing the steps (161 atoms): 1,107 s on 16 vCPUs (Intel Xeon)."]}